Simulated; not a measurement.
{"material": "amorphous Ge₁₄Te₇₃Se₁₃", "nominal_atomic_percent": {"Ge": 14.0, "Se": 13.0, "Te": 73.0}, "how_its_cells_were_made": "A learned potential (a NEP) cooled 6 melts of about 100 atoms (starting temperature 1200 K) at 0.7 K/ps, under 0.3 GPa, and another, PET-MAD, annealed them. VASP, in r²SCAN+rVV10 without spin, then relaxed each glass's atoms and volume at 0 K. The melts were cooled under a load, which was chosen to bring six trial glasses near their measured densities. So fast a quench leaves more disorder than a real glass has, and the composition may really crystallise or unmix.", "cell": "Number 2 of 6. One cell's values scatter about the glass's.", "atoms_in_the_cell": {"Ge": 14, "Se": 13, "Te": 73}, "structure": {"method": "A learned potential's quench, last relaxed in r²SCAN+rVV10 by our DFT code.", "cubic_cell_side_angstrom": 15.137, "positions_angstrom": {"Ge": [[8.51, 9.15, 9.56], [4.92, 2.85, 2.83], [10.61, 6.04, 13.98], [12.28, 0.03, 3.82], [12.57, 12.21, 1.6], [15.13, 1.12, 11.65], [5.89, 7.27, 12.11], [3.71, 5.22, 9.96], [9.6, 5.65, 10.66], [12.24, 8.91, 0.14], [8.11, 12.47, 7.84], [10.37, 3.17, 0.92], [2.28, 9.3, 14.46], [1.63, 6.96, 12.53]], "Se": [[1.44, 7.08, 14.89], [2.64, 9.09, 12.1], [7.38, 9.17, 11.63], [7.83, 13.27, 5.56], [10.83, 7.23, 11.96], [2.09, 1.61, 10.68], [2.91, 4.98, 12.18], [4.67, 7.39, 9.89], [1.96, 5.24, 8.31], [7.33, 10.23, 7.8], [12.43, 9.79, 2.31], [12.51, 6.53, 0.16], [10.6, 3.69, 13.74]], "Te": [[5.9, 0.6, 13.3], [2.36, 9.89, 4.17], [8.24, 4.64, 1.8], [7.43, 2.35, 3.69], [7.32, 1.02, 0.54], [13.54, 14.45, 6.01], [2.37, 14.93, 8.72], [15.08, 4.64, 9.77], [9.45, 0.35, 11.62], [14.61, 1.64, 7.0], [12.31, 8.42, 8.63], [6.25, 11.45, 4.26], [0.54, 13.26, 3.92], [7.31, 4.08, 5.9], [11.0, 12.92, 3.68], [6.37, 6.57, 4.37], [13.66, 9.93, 13.37], [1.96, 4.54, 2.53], [9.22, 6.88, 8.38], [10.55, 12.31, 14.74], [0.92, 12.62, 11.11], [10.77, 10.5, 10.12], [0.52, 11.07, 0.12], [7.75, 12.23, 0.35], [3.65, 12.93, 10.53], [3.68, 13.5, 6.14], [3.62, 8.08, 2.51], [11.08, 2.27, 4.46], [9.69, 9.49, 14.77], [5.55, 7.03, 7.2], [3.93, 4.56, 4.57], [4.92, 4.09, 0.45], [13.25, 0.55, 9.93], [4.61, 9.68, 0.45], [11.08, 3.96, 7.62], [13.44, 5.81, 7.2], [3.32, 2.27, 14.32], [5.75, 0.14, 6.48], [6.61, 13.91, 2.2], [8.13, 10.11, 2.63], [12.37, 3.87, 2.51], [10.63, 12.75, 8.39], [12.53, 7.45, 5.01], [7.35, 4.9, 11.78], [4.84, 11.61, 12.99], [14.73, 6.54, 3.45], [1.46, 7.5, 5.55], [14.5, 10.73, 4.73], [0.48, 11.27, 7.25], [8.73, 8.21, 4.78], [3.87, 2.03, 7.6], [11.99, 14.7, 12.28], [8.17, 13.03, 11.61], [8.54, 2.16, 7.92], [4.08, 13.92, 14.26], [0.27, 3.37, 4.49], [14.45, 6.88, 11.34], [0.22, 14.2, 13.24], [14.38, 3.16, 13.11], [6.65, 13.96, 9.48], [1.86, 1.01, 4.85], [3.47, 0.69, 2.56], [11.32, 3.67, 10.31], [8.34, 6.83, 14.95], [0.66, 2.55, 0.25], [10.36, 0.54, 0.77], [5.55, 3.33, 9.65], [10.44, 6.09, 3.61], [9.87, 0.16, 6.6], [2.52, 12.17, 2.11], [13.16, 0.48, 1.39], [14.95, 9.21, 9.09], [3.65, 9.04, 6.89]]}}, "density": {"method": "The volume that VASP's r²SCAN+rVV10 gave after the learned potential's quench.", "known_error": "It was about 4% under the measured density in 32 chalcogenide glasses and films.", "g_per_cm3": 5.44}, "thermal_conductivity": {"method": "Calculated by the harmonic theory of Allen and Feldman, in r²SCAN+rVV10 without spin, by our plane-wave PAW DFT code. That relaxed the cell's atoms again at its volume, to 0.003 eV/Å, and found its force constants by perturbation theory, at 300 eV and Γ. They were interpolated to 4×4×4 wavevectors, with the long-ranged forces of the Born charges. A mode's diffusivity sums its couplings to the others by the heat flux, and we gave that sum's delta function a Gaussian's standard deviation of 0.29 meV, which is four spacings of the lower half of the modes. The modes have Bose–Einstein statistics, and the structure is frozen at every temperature. Anharmonicity, the long free paths of sound waves, any electrons' heat and a film's interfaces are left out.", "known_error": "It usually reads low, and it failed its check on changes. For about 35 chalcogenide glasses and films at room temperature, it gave a median of about 0.75 of the measured value, and 0.6 to 1.15 for eight in ten. Most bulk selenides read about 0.7, as did Ge₂Sb₂Te₅, the best-measured film, while one laboratory's films and two Te-rich glasses mostly read high. It followed the changes among bulk Ge–Ga–Se glasses, but among like tellurides it did worse than assuming none. Other temperatures are unchecked, and many such glasses soften or crystallise below 600 K.", "at_300_k_w_per_m_k": 0.134, "along_x_y_and_z_at_300_k_w_per_m_k": [0.138, 0.147, 0.118], "by_temperature_w_per_m_k": {"100 K": 0.127, "150 K": 0.131, "200 K": 0.133, "250 K": 0.134, "300 K": 0.134, "400 K": 0.135, "500 K": 0.135, "600 K": 0.135}}, "dielectric_response": {"method": "Perturbation theory in r²SCAN+rVV10 by our DFT code, on one shifted k-point, with the ions' part from the harmonic modes at Γ. One soft mode can dominate that part in a cell.", "known_error": "These weren't checked against measurements, and defect levels in a quenched cell's gap can inflate them. In 99 chalcogenide cells the electronic constant was a median 6% above that of a method in VASP, and the static one 9%. In this cell, the program warned that the k-points may be too few for this response.", "electronic_dielectric_constant": 18.2, "static_dielectric_constant": 43.5, "mean_born_charges_e": {"Ge": 2.38, "Se": -1.66, "Te": -0.16}}, "run_times": ["r²SCAN+rVV10 relaxation, perturbation theory with a field and Allen–Feldman sums in our DFT code (100 atoms): 3,790 s on 16 vCPUs (AMD EPYC)."]}